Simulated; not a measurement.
{"step": "(CH3)3CNH2* → CH3C(CH2)(CH3)NH2* + H*", "covered_by": "(EtCp)*, 3 in the cell, or 1.9 a nm²", "abbreviations": {"EtCp": "ethylcyclopentadienyl, C7H9"}, "face": "Rh(111)", "about": "Part of a network of reactions for the thermal atomic layer deposition of Rh on itself. The slab was cut from the crystal at rev-vdW-DF2's lattice (a = 3.811 Å), and is 6.6 Å thick, with its lowest 50% of atoms held. In rev-vdW-DF2's tests of this slab with Cl, CO and an adatom, a finer k-mesh than the energies' moved an energy of adsorption by up to 0.01 eV (0.6%), a wider cell (where the site was the same) by 0.04 eV (2.1%), and more held layers by 0.06 eV (3.0%), where the percentages are of those energies' mean size. The clean slab has no moment in rev-vdW-DF2, but r²SCAN+rVV10 has a magnetic state that is 3 meV an atom lower, which isn't used.", "method": "Plane-wave PAW DFT in our DFT code. rev-vdW-DF2 made the structures and vibrations, from starts that learned potentials proposed, and r²SCAN+rVV10, optB88-vdW and RPBE are single points on those structures. optB88-vdW is close kin to rev-vdW-DF2, so their agreement shows little. RPBE has no dispersion, so it binds large fragments too weakly, to the slab and to each other. A star marks what is adsorbed. Energies are electronic, with no zero-point energy unless they say so. PET-MAD ran with D3 dispersion. The slab is Rh100, with its lowest 50 atoms held, in a cell of 1.57 nm² by 25 Å, with a dipole correction. Its k-mesh is 2×2 shifted for structures and 3×3 for energies, which are extrapolated from a Gaussian smearing of 0.2 eV. Each energy had a search for lower electronic states. rev-vdW-DF2's also tested for a magnet, and the other methods have spin only where it found one. In a bond or a structure the slab's atoms are marked (s) and the layer's (l), and z is from the slab's highest atom under the layer alone. Atoms count as bonded within 1.22 times the sum of their covalent radii plus 0.1 Å, and hollows of different stacking aren't told apart. Wavenumbers are with the slab held still, so by the reduced mass the stretch of a bond to one of its atoms is too low, by up to about half where that atom is much the lighter. The layer is held still too, so the stretch of a heavy atom's bond to one of its light atoms can be several times too low. The layer's copies are spectators, and whatever the equation names is added to them. Every structure has that same count, which stay whole on the slab but are arranged anew, and its energy is taken against the layer alone, as its own search arranged it, which needn't be the lowest way. What is added can squeeze the spectators into the rest of a small cell, which can cost more than on a wide face at this coverage. Only a metal atom that is added, bare or in a complex, may bond to spectators, and not if one of its ligands is their like. Any other bond to one counts as another species, and so as another step. Whether such a layer would form, or last at a process's temperature, isn't tested here. Each reactant and product is at its lowest found, in a cell of its own with the whole layer.", "the_layer_alone_in_rev-vdW-DF2": {"copies_by_their_bonds": {"C to 1 Rh (×5)": 3}}, "search": "The learned potential PET-MAD began 18 scans and 40 guesses with the bonds half made, tried tops in 64 further arrangements of the spectators, and refined the lowest. DFT tried 3 of its lowest paths, and a lower one may exist. Moves between sites, of the spectators too, are taken to be faster than the step.", "known_errors": ["Against 15 barriers of small molecules on Ru, Rh, Ir and NiAl, derived from measurements (three are those of functionals that match molecular beams, one of them RPBE), the mean absolute error was 0.41 eV (46% of the mean size) in rev-vdW-DF2, 0.50 (55%) in r²SCAN+rVV10, 0.35 (39%) in optB88-vdW and 0.16 (18%) in RPBE. On average rev-vdW-DF2 put the 7 from the gas 0.56 eV (77%) too low, the 5 splittings on the surface 0.29 eV (31%) too low and the 3 recombinations 0.28 eV (22%) too high. In rev-vdW-DF2, 29 differences between them of over 0.2 eV (0.87 on average) were 58% off, and 86% had the right sign. So rev-vdW-DF2 missed our pass mark (0.2 eV and 25%, with differences under 50% off and 85% right in sign). RPBE met it. Trends between faces are barely tested. No measured case had a halogen, a precursor or a large ligand, or was on Mo or a silicide.", "That check is of clean faces. Among spectators only two values were checked, water's binding among O on Ru and CO's barrier to burning among O on Rh (with 0.44 of a layer, against the measured 0.5), and the mean absolute error was 0.18 eV (20% of the mean size) in rev-vdW-DF2, 0.33 (37%) in r²SCAN+rVV10, 0.18 (21%) in optB88-vdW and 0.27 (30%) in RPBE. These are too few for a pass.", "A lower arrangement may exist. A fragment that is no step's reactant has seldom had such a start.", "Of 161 random states and tops on covered faces, a search twice as long from another seed found one lower by over 0.1 eV for 29 (18%), by 1.12 eV at most, and only a higher one for 25. It found one for 1 of the 2 that had none.", "In 14 random cases with no spin in the narrower cells, VASP's r²SCAN+rVV10 gave the saddles' heights over their two ends within 0.008 eV of this program's on average (1.0% of their mean size), and 0.04 eV at worst."], "outcome": "The top is a saddle that was converged on DFT's forces, with a negative curvature along its mode. DFT relaxations from its two sides gave the structures before and after it. Those could stop at 0.05 eV/Å, so either may be a shelf and no true minimum.", "top_above_the_reactants_eV": {"covered": {"rev-vdW-DF2": 0.84, "r²SCAN+rVV10": 0.74, "optB88-vdW": 0.96, "RPBE": 1.55, "range": "0.81 eV, 79% of their mean size (0.22 eV without RPBE)"}, "clean": {"rev-vdW-DF2": 0.64, "r²SCAN+rVV10": 0.6, "optB88-vdW": 0.75, "RPBE": 0.92}}, "top_above_the_free_molecule_eV": {"covered": {"rev-vdW-DF2": -0.31, "r²SCAN+rVV10": -0.54, "optB88-vdW": -0.34, "RPBE": 1.37, "range": "1.91 eV, 298% of their mean size (0.23 eV without RPBE)", "signs": "differ, but only by RPBE's"}, "clean": {"rev-vdW-DF2": -0.8, "r²SCAN+rVV10": -1.06, "optB88-vdW": -0.75, "RPBE": 0.6}}, "rise_of_the_top_from_the_clean_face_eV": {"rev-vdW-DF2": 0.48, "r²SCAN+rVV10": 0.52, "optB88-vdW": 0.41, "RPBE": 0.77, "range": "0.36 eV, 66% of their mean size (0.11 eV without RPBE)", "signs": "agree"}, "rates": {"about": "By transition-state theory, at kT/h over the highest in free energy of the top and the two sides, with no tunnelling, diffusion or count of equivalent paths. Where two fragments meet, a constant is per site, and is to be multiplied by both coverages. The adsorbate's atoms vibrate harmonically on a rigid slab, with imaginary modes and those under 50 cm⁻¹ raised to that, which understates the entropy of what is loosely bound. They leave out the layer's own vibrations and the entropy of its arrangements. The products apart have no energy here, so no rise to them is counted.", "°C": [200, 300, 400], "forward": {"rev-vdW-DF2_zero_point_change_to_the_top_eV": -0.14, "rev-vdW-DF2_prefactor_over_the_top_at_300_°C_per_s": "1.2e+12", "log10_rate_constant_per_s": {"rev-vdW-DF2": [4.6, 5.9, 6.9], "r²SCAN+rVV10": [5.7, 6.9, 7.7], "optB88-vdW": [3.3, 4.9, 6.0], "RPBE": [-3.0, -0.3, 1.6], "range": [8.7, 7.2, 6.1], "range_without_RPBE": [2.4, 2.0, 1.7]}}, "from_the_gas": {"about": "Of an ideal gas that is trapped at every collision, and then either leaves or takes this step, on 15 sites a nm². It assumes a free way to where the path begins, which may be a ready hole in the layer, so the real chance may be orders of magnitude lower.", "collisions_per_site_and_s_at_10_Pa": [9400.0, 8600.0, 7900.0], "log10_chance_per_collision_if_the_way_in_is_free": {"rev-vdW-DF2": [-1.1, -1.7, -2.1], "r²SCAN+rVV10": [0.0, -0.2, -0.6], "optB88-vdW": [-0.8, -1.5, -1.9], "RPBE": [-19.0, -16.5, -14.8], "range": [19.0, 16.3, 14.2], "range_without_RPBE": [1.1, 1.5, 1.5]}}}, "in_rev-vdW-DF2": {"apart": {"(CH3)3CNH2*": "N to 1 Rh", "H*": "H to 3 Rh"}, "along_the_path": {"before": {"eV_against_the_top_on_the_structures_mesh": -0.77, "parting_C10–H11_Å": 1.11, "bonded": "N to 1 Rh"}, "top": {"eV_against_the_top_on_the_structures_mesh": 0.0, "parting_C10–H11_Å": 1.54, "bonded": "C to 1 Rh; H to 1 Rh; N to 1 Rh"}, "after": {"eV_against_the_top_on_the_structures_mesh": -0.62, "parting_C10–H11_Å": 2.56, "bonded": "C to 1 Rh; H to 3 Rh; N to 1 Rh"}}, "at_the_top": {"bonds_to_the_slab_Å": {"C10–Rh(s)": [2.23], "H11–Rh(s)": [1.62], "N14–Rh(s)": [2.15]}, "own_bonds_Å": {"C1–C5": 1.53, "C5–C6": 1.54, "C5–C10": 1.53, "C5–N14": 1.5}, "bader_charge_e": 0.06, "bader_charges_e": {"C1": -0.0, "C5": 0.33, "C6": 0.01, "C10": -0.13, "N14": -0.94}, "work_function_eV": {"the_layer_alone": 3.77, "with_it": 3.44}, "wavenumbers_cm-1": "949i 68 79 117 144 213 221 245 286 355 365 414 430 512 573 581 740 767 896 905 926 969 1002 1049 1070 1109 1176 1216 1297 1341 1359 1382 1410 1423 1440 1446 1555 1887 2842 2867 2926 2954 2991 2994 2997 3008 3282 3383", "to_the_nearest_spectators_Å": ["H12–H(l) 1.89", "H15–H(l) 2.34", "H3–H(l) 2.40"], "structure_Å": "C1 0.00 0.00 3.12; H2 0.90 0.26 3.71; H3 0.04 0.57 2.16; H4 -0.89 0.32 3.68; C5 -0.06 -1.50 2.85; C6 0.03 -2.27 4.17; H7 0.96 -2.02 4.71; H8 -0.82 -2.02 4.83; H9 0.01 -3.36 4.00; C10 -1.34 -1.92 2.12; H11 -1.51 -0.70 1.20; H12 -2.21 -1.67 2.74; H13 -1.34 -3.02 1.99; N14 1.11 -1.88 2.00; H15 1.27 -2.89 2.06; H16 1.96 -1.42 2.34; Rh(s) -1.59 -1.68 -0.09; Rh(s) 1.10 -1.66 -0.14; H(l) -3.54 -0.41 2.27; H(l) 1.52 -5.20 2.38; H(l) 0.75 2.84 2.45"}}, "notes": ["Some of the clean face's values are from a cell of another width."], "doubts": ["The barrier to getting through the layer from the gas has no estimate here, and may be what limits this step."], "run_times": ["a search for a fragment's layers with the learned potential PET-MAD (196 atoms): 5,414 s on 16 vCPUs (AMD EPYC).", "anneals by molecular dynamics, and relaxations with a learned potential, and not DFT (148 atoms): 151 s on one shared H100.", "relaxations with a learned potential, and not DFT (148 atoms): 2 s on one shared H100.", "rev-vdW-DF2 relaxation of a slab in our DFT code, 4 runs (148 atoms): 280 to 813 s each on 16 vCPUs (AMD EPYC).", "rev-vdW-DF2 single point on a slab in our DFT code, with a search for lower electronic states, 4 runs (148 to 164 atoms): 108 to 1,848 s each on 16 vCPUs (AMD EPYC, Intel Xeon).", "a search for a fragment's poses with the learned potential PET-MAD (116 atoms): 995 s on 16 vCPUs (Intel Xeon).", "a search for a step's saddles with the learned potential PET-MAD, 2 runs (116 to 164 atoms): 1,210 to 1,296 s each on 16 vCPUs (AMD EPYC, Intel Xeon).", "a search for a fragment's poses among spectators with the learned potential PET-MAD (164 atoms): 787 s on 16 vCPUs (Intel Xeon).", "rev-vdW-DF2 search for a saddle and its ends in our DFT code, with the learned potential PET-MAD choosing the steps (164 atoms): 1,471 s on 16 vCPUs (AMD EPYC).", "r²SCAN+rVV10 single point on a slab in our DFT code, with a search for lower electronic states, 2 runs (148 to 164 atoms): 562 to 810 s each on 16 vCPUs (AMD EPYC, Intel Xeon).", "optB88-vdW single point on a slab in our DFT code, with a search for lower electronic states, 2 runs (148 to 164 atoms): 163 to 185 s each on 16 vCPUs (AMD EPYC).", "RPBE single point on a slab in our DFT code, with a search for lower electronic states, 2 runs (148 to 164 atoms): 149 to 388 s each on 16 vCPUs (AMD EPYC, Intel Xeon).", "rev-vdW-DF2 force constants of an adsorbate by finite differences in our DFT code, 3 runs (164 atoms): 1,109 to 2,073 s each on 16 vCPUs (AMD EPYC, Intel Xeon)."]}